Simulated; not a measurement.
{"material": "amorphous Zr₀.₇Si₀.₃O₁.₂₂N₀.₅₂ on Ge", "family": "amorphous insulators on silicon, germanium and other cubic channels", "design": {"channel": "Ge", "host": "Zr", "guest": "Si", "share": 0.3, "nitrogen": 0.3}, "what": "one cell of amorphous Zr₀.₇Si₀.₃O₁.₂₂N₀.₅₂", "formula": "Zr27N20O48Si12", "method": "Quenched from the melt with the learned potential PET-MAD, which also gave the vibrations, and relaxed with its cell in r²SCAN (our DFT code). The gap with vibrations is from one snapshot, so its difference from the gap at rest is noisy. A gap is at Γ. It passes over one filled level for every 20 anions, and up to as many empty ones that are spread over fewer than ten atoms. The optical permittivity is from r²SCAN in VASP.", "check_against_measurements": {"summary": "This method failed its check, against internal photoemission from one group on 12 channels and photoemission from seven groups on silicon. Between channels, a change in the insulator's conduction edge over the channel's valence edge was 0.68 eV off (root mean square), where 0.5 was allowed and predicting no change gives 0.70. A change of insulator was 0.69 eV off for electrons, against 0.64, and 0.87 for holes, against 0.92. Without silica, both were about twice as far off as predicting no change. Against internal photoemission, the conduction edges of insulators other than silica lay 0.5 eV too low on silicon, on average, and 0.5 eV too high on germanium. Barriers for holes were 0.7 eV too high on average, and Al₂O₃'s and HfO₂'s on silicon 0.9 to 2.3 eV too high. Nine of the alloy channels weren't compared, SiGe among them. The channel's gap, which the barrier for electrons subtracts, is unchecked, as are the density, the permittivity and the bonds.", "properties": {}}, "caveats": ["By our own rule, a cell is partly crystallised if its cations' strongest Bragg peak is over half a perfect crystal's. Glassy ones have 0.15 to 0.4 of it, and some lie between.", "The hybrid's gaps of these glasses can miss those of real films by about 2 eV either way. Silica's is 9.9 eV against a measured 8.9 (Afanas'ev and Stesmans, 2000)."], "quench_ps": 13.8, "partly_crystallised": false, "density_g_cm3": 4.394, "optical_permittivity_zz": 4.42, "gap_ev": {"r2scan": 3.265, "hse06": 4.152, "dielectric_dependent_pbe0": 4.713, "dielectric_dependent_pbe0_with_vibrations": 4.471}, "cations": {"Si": {"anions_around": 4.0, "median_bond_angstrom": 1.674}, "Zr": {"anions_around": 6.296, "median_bond_angstrom": 2.157}}, "largest_force_left_ev_angstrom": 0.051, "structure_from_learned_potential": {"lattice_angstrom": [[11.373, 0.0, 0.0], [0.0, 11.373, 0.0], [0.0, 0.0, 11.373]], "sites_fractional": [["Si", 0.7586, 0.8995, 0.1203], ["O", 0.1601, 0.6033, 0.6518], ["O", 0.9199, 0.9764, 0.6293], ["Si", 0.5691, 0.4711, 0.3565], ["Zr", 0.4641, 0.3627, 0.6081], ["O", 0.3678, 0.7921, 0.6217], ["N", 0.1148, 0.9872, 0.7864], ["Zr", 0.3172, 0.3651, 0.3674], ["O", 0.3167, 0.8733, 0.2691], ["O", 0.4725, 0.4868, 0.467], ["O", 0.3496, 0.9409, 0.9141], ["O", 0.5558, 0.3421, 0.0824], ["O", 0.6857, 0.7747, 0.1403], ["N", 0.7093, 0.2061, 0.358], ["Zr", 0.0849, 0.4671, 0.5338], ["Si", 0.6896, 0.6334, 0.1804], ["Zr", 0.5644, 0.5361, 0.8203], ["O", 0.9379, 0.5582, 0.7445], ["Si", 0.8154, 0.5662, 0.4078], ["Zr", 0.907, 0.2124, 0.0486], ["O", 0.316, 0.5131, 0.2692], ["Si", 0.0386, 0.3348, 0.8025], ["Zr", 0.0582, 0.9648, 0.1622], ["Zr", 0.2008, 0.2236, 0.6659], ["O", 0.1015, 0.1085, 0.5769], ["O", 0.272, 0.2104, 0.2772], ["O", 0.2538, 0.7049, 0.4267], ["Zr", 0.3575, 0.049, 0.2526], ["N", 0.7051, 0.4634, 0.4151], ["O", 0.334, 0.0142, 0.4512], ["N", 0.7184, 0.5459, 0.0624], ["N", 0.5152, 0.0897, 0.3307], ["Zr", 0.593, 0.2057, 0.2109], ["Zr", 0.8429, 0.5149, 0.8955], ["O", 0.2082, 0.0467, 0.1055], ["Zr", 0.1113, 0.4796, 0.0697], ["O", 0.038, 0.3163, 0.1257], ["N", 0.53, 0.1679, 0.5581], ["N", 0.2339, 0.5809, 0.9439], ["Zr", 0.8316, 0.6999, 0.6785], ["Si", 0.7075, 0.0272, 0.8947], ["O", 0.9671, 0.7749, 0.7767], ["Si", 0.683, 0.4008, 0.0468], ["Zr", 0.9658, 0.9061, 0.8982], ["Zr", 0.7409, 0.2684, 0.785], ["Zr", 0.0944, 0.6353, 0.8285], ["O", 0.0967, 0.8128, 0.2727], ["Zr", 0.4396, 0.4812, 0.1371], ["N", 0.9488, 0.1114, 0.1943], ["N", 0.9315, 0.4789, 0.4412], ["Zr", 0.0841, 0.2144, 0.2862], ["Zr", 0.3491, 0.7204, 0.949], ["Si", 0.6139, 0.1153, 0.4459], ["O", 0.5648, 0.0228, 0.8973], ["Zr", 0.2013, 0.8899, 0.411], ["O", 0.3244, 0.2403, 0.5187], ["N", 0.6905, 0.4015, 0.8982], ["O", 0.7407, 0.0579, 0.7512], ["O", 0.4649, 0.0701, 0.1011], ["O", 0.7383, 0.8482, 0.6724], ["N", 0.0457, 0.8278, 0.0292], ["N", 0.4954, 0.3506, 0.2918], ["N", 0.7267, 0.0204, 0.4929], ["N", 0.1494, 0.2385, 0.8451], ["N", 0.9061, 0.3261, 0.8686], ["O", 0.7122, 0.0215, 0.1853], ["N", 0.061, 0.3425, 0.6539], ["O", 0.766, 0.3047, 0.1214], ["O", 0.1305, 0.3559, 0.3836], ["Zr", 0.284, 0.8997, 0.7243], ["N", 0.1049, 0.596, 0.1994], ["O", 0.8808, 0.8765, 0.1976], ["Zr", 0.9735, 0.7026, 0.1492], ["O", 0.1262, 0.0318, 0.3282], ["O", 0.1088, 0.4471, 0.8611], ["O", 0.0072, 0.0703, 0.9794], ["O", 0.3424, 0.3303, 0.7319], ["O", 0.3778, 0.6721, 0.1177], ["O", 0.6024, 0.3751, 0.7053], ["O", 0.4931, 0.6956, 0.8669], ["O", 0.7239, 0.6183, 0.7914], ["O", 0.2226, 0.7682, 0.8222], ["O", 0.4497, 0.4782, 0.9448], ["O", 0.3347, 0.0709, 0.6685], ["O", 0.8149, 0.6707, 0.5068], ["Si", 0.7737, 0.9776, 0.6279], ["Zr", 0.1891, 0.0855, 0.929], ["O", 0.3601, 0.1618, 0.9199], ["N", 0.7843, 0.923, 0.9693], ["O", 0.2682, 0.4584, 0.5199], ["N", 0.9736, 0.5883, 0.0001], ["Zr", 0.3232, 0.6247, 0.5801], ["O", 0.8129, 0.631, 0.2711], ["Zr", 0.8283, 0.0705, 0.3301], ["Si", 0.0601, 0.9931, 0.6457], ["Zr", 0.2939, 0.4013, 0.8956], ["Si", 0.4397, 0.0514, 0.9599], ["N", 0.5682, 0.5755, 0.2469], ["O", 0.1411, 0.8861, 0.5859], ["O", 0.278, 0.3834, 0.0695], ["O", 0.4387, 0.5379, 0.6896], ["Si", 0.3927, 0.1111, 0.5404], ["O", 0.8063, 0.2798, 0.6263], ["O", 0.9412, 0.1983, 0.4021], ["Zr", 0.2534, 0.6853, 0.248], ["Zr", 0.8259, 0.3253, 0.4632], ["O", 0.75, 0.1566, 0.9415]]}, "structure_after_r2scan": {"lattice_angstrom": [[11.44, -0.1, -0.51], [-0.1, 11.302, 0.0], [-0.51, 0.0, 11.273]], "sites_fractional": [["Si", 0.7504, 0.8977, 0.1233], ["O", 0.1518, 0.5974, 0.6426], ["O", 0.922, 0.0036, 0.6723], ["Si", 0.5821, 0.4656, 0.3593], ["Zr", 0.4454, 0.4004, 0.6264], ["O", 0.3185, 0.8502, 0.599], ["N", 0.139, 0.9729, 0.7786], ["Zr", 0.3347, 0.3716, 0.3654], ["O", 0.3111, 0.8742, 0.2762], ["O", 0.4956, 0.4515, 0.4677], ["O", 0.3777, 0.8859, 0.9485], ["O", 0.5501, 0.3228, 0.0537], ["O", 0.6719, 0.7765, 0.142], ["N", 0.717, 0.2043, 0.3606], ["Zr", 0.1029, 0.458, 0.52], ["Si", 0.6685, 0.6372, 0.1871], ["Zr", 0.5868, 0.551, 0.8505], ["O", 0.942, 0.5597, 0.7192], ["Si", 0.8238, 0.5638, 0.3975], ["Zr", 0.8962, 0.2162, 0.0458], ["O", 0.3274, 0.5156, 0.267], ["Si", 0.0332, 0.3223, 0.7831], ["Zr", 0.052, 0.9571, 0.1713], ["Zr", 0.2136, 0.2098, 0.6748], ["O", 0.1162, 0.0903, 0.574], ["O", 0.2775, 0.2172, 0.2741], ["O", 0.2595, 0.7093, 0.4331], ["Zr", 0.3505, 0.0499, 0.2604], ["N", 0.7228, 0.4544, 0.4103], ["O", 0.3418, 0.0319, 0.4494], ["N", 0.6399, 0.5401, 0.0699], ["N", 0.5194, 0.0921, 0.3282], ["Zr", 0.5901, 0.2022, 0.2049], ["Zr", 0.8722, 0.4937, 0.8712], ["O", 0.1972, 0.043, 0.1043], ["Zr", 0.1107, 0.4857, 0.0766], ["O", 0.0422, 0.3131, 0.1211], ["N", 0.5505, 0.1637, 0.5645], ["N", 0.2124, 0.5905, 0.9473], ["Zr", 0.8316, 0.6939, 0.6637], ["Si", 0.6938, 0.0276, 0.8964], ["O", 0.9724, 0.7728, 0.7757], ["Si", 0.6768, 0.3942, 0.0472], ["Zr", 0.9335, 0.9002, 0.8956], ["Zr", 0.7216, 0.2655, 0.774], ["Zr", 0.0996, 0.6416, 0.804], ["O", 0.0906, 0.8149, 0.2813], ["Zr", 0.4555, 0.4826, 0.1343], ["N", 0.9455, 0.1088, 0.1867], ["N", 0.9455, 0.4853, 0.4334], ["Zr", 0.0908, 0.2126, 0.2838], ["Zr", 0.3751, 0.6963, 0.9464], ["Si", 0.6227, 0.1167, 0.4486], ["O", 0.5528, 0.0182, 0.8992], ["Zr", 0.2071, 0.8931, 0.4359], ["O", 0.3359, 0.2534, 0.5309], ["N", 0.7189, 0.4065, 0.9096], ["O", 0.7243, 0.0563, 0.754], ["O", 0.4562, 0.0732, 0.1044], ["O", 0.7555, 0.8502, 0.6812], ["N", 0.0177, 0.8262, 0.0322], ["N", 0.5062, 0.3556, 0.2715], ["N", 0.738, 0.0204, 0.4955], ["N", 0.1514, 0.242, 0.8436], ["N", 0.905, 0.3034, 0.8467], ["O", 0.7072, 0.0211, 0.183], ["N", 0.0635, 0.3277, 0.6362], ["O", 0.7661, 0.3093, 0.1326], ["O", 0.1492, 0.3607, 0.3759], ["Zr", 0.3083, 0.9246, 0.7612], ["N", 0.1132, 0.6033, 0.2044], ["O", 0.875, 0.874, 0.2053], ["Zr", 0.9679, 0.6978, 0.1604], ["O", 0.139, 0.0369, 0.3268], ["O", 0.082, 0.4487, 0.8518], ["O", 0.9838, 0.0709, 0.9521], ["O", 0.3319, 0.3452, 0.7455], ["O", 0.3847, 0.6732, 0.1203], ["O", 0.5896, 0.3863, 0.7299], ["O", 0.5316, 0.7097, 0.8836], ["O", 0.7391, 0.61, 0.783], ["O", 0.2701, 0.7408, 0.7826], ["O", 0.4291, 0.5081, 0.9351], ["O", 0.3545, 0.0806, 0.6706], ["O", 0.813, 0.6738, 0.489], ["Si", 0.7778, 0.9836, 0.6369], ["Zr", 0.1601, 0.0868, 0.9323], ["O", 0.3354, 0.0873, 0.8922], ["N", 0.7693, 0.9199, 0.9725], ["O", 0.2915, 0.4858, 0.5222], ["N", 0.9522, 0.5695, 0.0186], ["Zr", 0.3108, 0.6616, 0.6069], ["O", 0.8097, 0.6226, 0.256], ["Zr", 0.8314, 0.0719, 0.332], ["Si", 0.0566, 0.9799, 0.639], ["Zr", 0.2717, 0.4157, 0.8964], ["Si", 0.4372, 0.019, 0.9734], ["N", 0.5665, 0.5908, 0.2763], ["O", 0.0705, 0.872, 0.5471], ["O", 0.2824, 0.3849, 0.0656], ["O", 0.4486, 0.5727, 0.6928], ["Si", 0.4095, 0.1232, 0.5468], ["O", 0.7913, 0.2866, 0.6243], ["O", 0.9528, 0.1987, 0.3992], ["Zr", 0.2691, 0.6915, 0.2541], ["Zr", 0.843, 0.3232, 0.4686], ["O", 0.7333, 0.1601, 0.9433]]}, "run_times": ["r²SCAN and HSE06 on the channel's crystal in our DFT code (8 atoms): 44 s on 16 vCPUs (Intel Xeon).", "melt, quench and vibrations of the glass with PET-MAD, 6 runs (107 atoms): 1,400 to 2,606 s each on 4 vCPUs (AMD EPYC, Intel Xeon).", "r²SCAN relaxation of the glass in our DFT code, 6 runs (107 atoms): 253 to 746 s each on 16 vCPUs (AMD EPYC, Intel Xeon).", "levels of the glass in our DFT code, once with HSE06 and twice with dielectric-dependent PBE0, 6 runs (107 atoms): 296 to 709 s each on 16 vCPUs (Intel Xeon).", "melt and quench of the insulator on the channel with PET-MAD, 10 runs (239 atoms): 594 to 1,401 s each on 16 vCPUs (AMD EPYC, Intel Xeon).", "r²SCAN relaxation of the stack in our DFT code, 10 runs (239 atoms): 313 to 1,068 s each on 16 vCPUs (AMD EPYC, Intel Xeon)."]}